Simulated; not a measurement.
{"formula": "Ca2ZnO3", "space_group": "Cmc2_1", "property": "Pockels effect", "method": {"name": "r²SCAN perturbation theory for χ⁽²⁾, the Raman tensors, the Born charges and the vibrations at Γ, in a clamped cell at 0 K and at low optical frequency", "program": "The DFT code, with our own scripts for combining those by Veithen, Gonze and Ghosez's formula", "known_error": "In our tests on ten bulk crystals with gaps over 1.5 eV in r²SCAN, a main entry was typically 16% from the measured one and 0.6 to 1.3 times it, but three or four times off against films of AlN and GaN, and other entries were rougher."}, "notes": ["r is in Voigt's notation, with x, y and z along a, b and c. Symmetry gives the entries that aren't listed, and all change sign in the inverted crystal.", "Each largest value is over all polarisations of the light and directions of the field. The field's sense, which isn't given, is the one that makes r positive, and its parts' signs follow that.", "A field E changes the refractive index n by −n³rE/2.", "r²SCAN can make the gap of an oxide of Zn far too narrow and the electrons' response too large, as in our tests it made ZnO's d₃₃ three times what Zu et al. (arXiv:2304.14532) measured.", "The remaining notes are on the crystal's structure and ground state.", "The gap in r²SCAN is typically 20 to 30% too narrow, by our tests."], "values": {"largest_r_pm_per_V": 2.64, "largest_n3r_pm_per_V": 16.8, "largest_n3r_over_the_permittivity_along_the_field_pm_per_V": 1.23, "of_the_largest_r": {"light_polarised": "along c", "field": "along c", "electrons_part_pm_per_V": 1.33, "ions_part_pm_per_V": 1.32, "clamped_permittivity_along_the_field": 13.7, "vibrations_that_give_most": [{"frequency_cm-1": 256, "part_pm_per_V": 1.55, "kinetic_energy": "41% on O, 30% on Ca and 29% on Zn"}, {"frequency_cm-1": 268, "part_pm_per_V": 0.29, "kinetic_energy": "46% on Ca, 38% on O and 16% on Zn"}]}, "r_pm_per_V": {"r33": -2.64, "r13": -0.53, "r51": -0.19, "r23": -0.19, "r42": -0.03}, "electrons_parts_pm_per_V": {"r33": -1.33, "r13": -0.08, "r51": -0.08, "r23": -0.03, "r42": -0.03}, "ions_parts_pm_per_V": {"r33": -1.32, "r13": -0.46, "r51": -0.12, "r23": -0.16, "r42": 0.01}, "refractive_indices_for_light_polarised": {"along a": 1.849, "along b": 1.834, "along c": 1.854}}, "structure": {"cell": {"a": 11.246, "b": 6.483, "c": 4.83}, "sites": [["Ca", "8b", 0.1601, 0.1772, 0], ["Zn", "4a", 0, 0.3382, 0.4701], ["O", "4a", 0, 0.3683, 0.051], ["O", "8b", 0.1536, 0.1766, 0.5095]], "relaxed_in": "r²SCAN", "starting_structure": "a calculated one from the Alexandria database"}, "ground_state": {"method": "r²SCAN", "program": "dft", "energy_above_hull_meV_per_atom": 100, "magnetic_order": "none"}, "notes_on_the_results": {"notes": ["The electrons' response keeps r²SCAN's own gap, which is about 3.1 eV on its k-mesh, though a mesh can miss the band edges. The cell is clamped, as above its acoustic resonances, so the part that a piezoelectric strain adds is left out.", "The product n³r is largest for about the same light and field as r.", "The ratio of n³r to the clamped permittivity along the field is largest for about the same light and field as r."]}, "run_times": {"this_property": ["r²SCAN DFPT Raman tensors and χ⁽²⁾ with their ground state (12 atoms, 36 k-points, 80-point k-mesh for the density and further k-points of its own for the field's response): 45 s on 16 vCPUs (AMD EPYC).", "r²SCAN DFPT Γ-point phonons, permittivity and Born charges with their ground state (12 atoms, 48 k-points, further k-points of its own for the field's response): 32 s on 16 vCPUs (AMD EPYC).", "Together these used 21 vCPU-minutes."]}}